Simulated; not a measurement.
{"formula": "PdPb2", "space_group": "I4/mcm", "property": "relaxed structure and ground state", "method": {"name": "revPBE+D3", "program": "dft", "in_general": "The crystal is relaxed with density functional theory in a plane-wave PAW code, using revPBE+D3, with spin. That is revPBE, a GGA functional, with the D3(BJ) correction for dispersion forces. DFT starts from a learned potential's guess (PET-MAD or PET-OMat) where that lies near the starting structure, and from the starting structure too where the guess goes far. A few collinear magnetic orders are tried wherever a moment survives, and the relaxation keeps the starting symmetry unless such an order lowers it. All this is at 0 K, for perfectly ordered crystals, without zero-point energy, spin–orbit coupling or a Hubbard U."}, "values": {"volume_Å3_per_atom": 22.82, "density_g_per_cm3": 12.63, "formation_energy_eV_per_atom": -0.184, "band_gap_eV": 0.0, "magnetic_order": "none"}, "structure": {"cell": {"a": 6.881, "c": 5.784}, "sites": [["Pd", "4a", 0, 0, 0.25], ["Pb", "8h", 0.1611, 0.6611, 0]], "relaxed_in": "revPBE+D3", "starting_structure": "a measured one from the Crystallography Open Database", "before_relaxation": {"space_group": "I4/mcm", "cell": {"a": 6.865, "c": 5.844}, "sites": [["Pd", "4a", 0, 0, 0.25], ["Pb", "8h", 0.1636, 0.6636, 0]]}}, "measured": ["Measured at an unlisted temperature: a = 6.865 Å and c = 5.844 Å (Havinga et al., Journal of the Less-Common Metals 27, 169, 1972; COD 1524520). The relaxed volume is 0.6% smaller. In the measured cell, the relaxed fractional coordinates put every atom within 0.03 Å of its measured place."], "notes_on_the_results": {"notes": ["Relaxed PdPb₂: space group I4/mcm, 6 atoms in the primitive cell, 22.82 Å³ per atom, 12.63 g/cm³", "Neighbours: Pd has 2 Pd at 2.89 Å and 8 Pb at 2.96 Å. Pb has 4 Pd at 2.96 Å and 11 Pb at 3.14 to 3.65 Å.", "Formation energy: −0.184 eV per atom, from fcc Pd (space group Fm-3m) and fcc Pb (space group Fm-3m).", "Magnetism: no moments. No lower state came from starting with parallel or opposed spins.", "Band gap (revPBE+D3): none, so it is a metal. The density of states at the Fermi level, averaged over about 0.1 eV, is 0.49 per eV per atom."]}, "run_times": {"this_calculation": ["revPBE+D3 single point, 10 runs: from 4 s (6 atoms, 256 k-points, spin-polarised, light settings) to 24 s (12 atoms, 128 k-points, spin-polarised, light settings) on 4 vCPUs, summing to 1.8 min.", "revPBE+D3 single point (12 atoms, 128 k-points, spin-polarised, light settings): 12 s on 16 vCPUs (Intel Xeon).", "revPBE+D3 relaxation, 2 runs (6 atoms): 5 s (256 k-points, 5 steps) and 34 s (9×9×9 k-mesh, 4 steps) on 4 vCPUs.", "revPBE+D3 single point with band energies (6 atoms, 7×7×7 k-mesh, bands at 150 k-points): 23 s on 4 vCPUs (Intel Xeon).", "s-dftd3, D3 dispersion energies at several volumes (6 atoms): 1 s on 4 vCPUs (Intel Xeon).", "Together these used 15 vCPU-minutes."]}}